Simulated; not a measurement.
{"formula": "Rh5Al", "space_group": "Cmmm", "property": "relaxed structure and formation energy", "method": {"name": "r²SCAN", "program": "dft", "known_error": "On alloys and other crystals with few anions or none in our tests, it missed measured formation enthalpies by 0.05 eV per atom and volumes by 1.5% on average. Its competing phases and elements may have used any of our builds. Put on one zero, their energies agreed within 0.13 meV per atom in nine of ten, but about one magnetic run in fifty ended in another state."}, "notes": ["A learned potential took the relaxation's first steps, and DFT finished it. No distortion of lower symmetry was looked for, except any that an order of spins or orbitals brings, so the crystal may be unstable against one.", "The hull is built from a list of measured and predicted phases of these elements, in the same method. Most of those were relaxed by a learned potential and then loosely by DFT, which in a few left the potential's cell as it was.", "In our tests the cohesive energies of 22 transition metals missed by 0.4 eV per atom on average, and a compound carries its elements' errors in proportion.", "The states at the Fermi level are averaged over about 0.1 eV.", "A label such as Rh1 counts that element's sites, in the structure's order.", "The formation energy is relative to fcc Rh and fcc Al.", "Our list of phases has no other structure of this formula, so none was compared."], "values": {"formation_energy_eV_per_atom": -0.322, "energy_above_hull_meV_per_atom": 67, "cohesive_energy_eV_per_atom": 5.45, "band_gap_eV": 0.0, "states_at_fermi_level_per_eV_per_atom": 1.08, "unenhanced_sommerfeld_coefficient_mJ_per_K2_per_mol_of_atoms": 2.54, "density_g_per_cm3": 10.94, "volume_Å3_per_atom": 13.7, "magnetic_order": "none", "dimensions_of_bonding": 3, "is_polar": false, "nearest_neighbours_Å": {"Rh–Al": 2.68, "Rh–Rh": 2.68}, "neighbours": {"Rh1": "4 Al at 2.68 Å and 8 Rh (4 at 2.68 and 4 at 2.69 Å) [cuboctahedron]", "Rh2": "10 Rh (6 at 2.68, 2 at 2.69 and 2 at 2.70 Å) and 2 Al at 2.68 Å [cuboctahedron]", "Rh3": "10 Rh (6 at 2.68 and 4 at 2.69 Å) and 2 Al at 2.69 Å [cuboctahedron]", "Al": "12 Rh (8 at 2.68 and 4 at 2.69 Å) [cuboctahedron]"}, "shortest_distances_of_other_pairs_Å": {"Al–Al": 3.79}, "lowest_mixture_of_other_formulas": [{"formula": "Rh", "share_of_atoms": 0.667}, {"formula": "RhAl", "space_group": "Pm-3m", "share_of_atoms": 0.333, "formation_energy_eV_per_atom": -1.167, "structure_is_from": "the Materials Project"}], "energy_above_that_mixture_meV_per_atom": 67}, "structure": {"cell": {"a": 3.789, "b": 11.438, "c": 3.792}, "sites": [["Rh", "2a", 0, 0, 0], ["Rh", "4i", 0, 0.3341, 0], ["Rh", "4j", 0, 0.167, 0.5], ["Al", "2c", 0.5, 0, 0.5]], "relaxed_in": "r²SCAN", "before_relaxation": {"source": "a calculated one from the Alexandria database", "space_group": "Cmmm", "cell": {"a": 3.835, "b": 11.553, "c": 3.823}, "sites": [["Rh", "2a", 0, 0, 0], ["Rh", "4i", 0, 0.3344, 0], ["Rh", "4j", 0, 0.1669, 0.5], ["Al", "2c", 0.5, 0, 0.5]]}}, "notes_on_the_results": {"notes": ["No lower state came from starting with parallel or opposed spins."]}, "run_times": {"relaxation_and_ground_state": ["The learned potential PET-MAD, first guess at the structure, which DFT may not use (6 atoms): 12 s on 4 vCPUs (AMD EPYC).", "r²SCAN single point, 18 runs: from 12 s (6 atoms, 378 k-points, light settings) to 65 s (12 atoms, 200 k-points, spin-polarised, light settings) on 4 vCPUs (Intel Xeon), summing to 8.4 min.", "r²SCAN relaxation (6 atoms, 480 k-points, 5 steps): 27 s on 4 vCPUs (Intel Xeon).", "r²SCAN relaxation (6 atoms, 972 k-points, 4 steps): 7 s on 16 vCPUs (AMD EPYC).", "r²SCAN single point with band energies (6 atoms, 576 k-points, bands at 375 k-points): 45 s on 4 vCPUs (Intel Xeon).", "Together these used 41 vCPU-minutes."]}}